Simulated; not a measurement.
{"formula": "MgZn3", "space_group": "Pmmn", "property": "Bader charges", "method": {"name": "r²SCAN, with Bader's analysis of the density", "program": "our DFT code", "known_error": "In our tests on over 100 crystals, our DFT code's and VASP's mean charges of an element differed by 0.01 e in the median, and by about 0.3 e at most, in perchlorates, where our DFT code's match a calculation with all the electrons."}, "notes": ["Sites are numbered by element in the order of the structure's list, and are given only where an element's atoms differ by 0.05 e or more.", "A Bader charge is not an oxidation state: in a salt it's usually smaller, and in an alloy it also counts how the atoms share the space.", "Our own script averages the atoms' charges, and gives any maximum of the density on a bond between two like atoms of a non-metal or metalloid to those atoms.", "Electrons between the atoms, as in an electride, count as an atom's unless the density has a maximum there."], "caution": "The crystal's structure or ground state is in some doubt; see the notes after the results.", "values": {"mean_charges_e": {"Mg": 1.57, "Zn": -0.52}, "charges_of_unlike_sites_e": {"Zn1": -0.77, "Zn2": -0.4}, "mean_basin_volumes_Å3": {"Mg": 6.5, "Zn": 19.3}}, "structure": {"origin_choice": 2, "cell": {"a": 4.217, "b": 5.405, "c": 5.655}, "sites": [["Mg", "2a", 0.25, 0.25, 0.0974], ["Zn", "2b", 0.25, 0.75, 0.2493], ["Zn", "4e", 0.25, 0.5048, 0.6485]], "relaxed_in": "r²SCAN", "starting_structure": "a calculated one from the Alexandria database"}, "ground_state": {"method": "r²SCAN", "program": "our DFT code", "energy_above_hull_meV_per_atom": 54, "magnetic_order": "none"}, "notes_on_the_results": {"notes": ["The remaining notes are on the crystal's structure and ground state.", "Another structure of this formula, one from Alexandria in space group R-3m, lies 31 meV per atom below the crystal."]}, "run_times": {"this_property": ["Our DFT code, r²SCAN single point with Bader charges (8 atoms, 700 k-points): 45 s on 4 vCPUs (Intel Xeon)."]}}